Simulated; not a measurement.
{"reaction": "[Cu(H₂O)₆]²⁺ + C₄H₁₃N₃ ⇌ [Cu(C₄H₁₃N₃)(H₂O)₂]²⁺ + 4 H₂O", "what": "Binding of C₄H₁₃N₃, to give Cu(II) with 1 × diethylenetriamine, at a net charge of +2", "ligand": {"name": "diethylenetriamine", "as_a_neutral_molecule": "C₄H₁₃N₃", "SMILES_without_its_movable_protons,_and_with_its_donors_numbered": "[NH2:1]CC[NH:2]CC[NH2:3]"}, "about": "An equilibrium in water at 25 °C and infinite dilution, of the sort that decides what wet etches, cleans and polishes dissolve and keep in solution. A complex here has one central atom, and is given in its lowest form found, with whatever number of bound waters that has. Ions and ligands are crossed to fill series, so many of these species would really precipitate, polymerise or react further, or form too slowly to be seen, and none of that is considered.", "series": ["Binding of C₄H₁₃N₃, to give M(II) with 1 × diethylenetriamine, at a net charge of +2", "Binding of L, with a charge of 0, to give Cu(II) with 1 × L, at a net charge of +2", "Binding of C₄H₁₃N₃, to give Cu(II) with n × diethylenetriamine, at a net charge of +2"], "method": {"solvent": "There are two models of the water, both inside a continuum. The fuller one gives each solute 12 explicit outer waters, beyond any that are bound to its centre. The other has no outer waters. The continuum has no hydrogen bonds, and hydrates small or highly charged ions too weakly, so without outer waters a reaction that neutralises charge is often too favourable by many powers of ten.", "structures": "The learned potential OrbMol-v2, with a cheap continuum and corrections from DFT, searched the number of bound waters, the donors, the protons' places, the shape and the conformation. The lowest forms were then relaxed in B3LYP-D4 by PySCF, in C-PCM water with SMD's radii, with def2-SVP on H to F, def2-TZVP on heavier atoms (less the main groups' f functions), and diffuse functions on N, chalcogens and halogens. They were ranked by their free energy in ωB97M-V, the main method, less 8 kJ/mol for each bound water, which is our estimate of its gain from outer waters. The lowest was given outer waters, as were any close second and any likely form with one or two more bound waters, which may last only among outer ones. The lowest of those was then taken, by that method and the potential's vibrations, or by DFT's own where those were in doubt. It's used in every method. The model with no outer waters uses the form from which that cluster was begun, which needn't be its own lowest. Except under its clusters, a species is described below as it is with no outer waters.", "outer_waters": "The learned potential searched about 250 arrangements of the outer waters on that form, and B3LYP-D4 relaxed the whole of the likeliest cluster in which the solute keeps its protons and ligands. Its vibrations are from one-sided differences of DFT's forces, less the potential's estimate of their anharmonic error. A solute X has the chemical potential of X(H₂O)₁₂, less that of (H₂O)₁₂ at a twelfth of the liquid's concentration. One minimum so stands for the liquid's many arrangements. Bound waters may come off as it relaxes, which leaves more than 12 outer ones, and those further ones are subtracted at water's own chemical potential. The solute's conformation isn't searched again among the waters, so it may keep an inner hydrogen bond that they would really open. A free ligand, or an ion with only water's ligands, usually has the mean of two or three independent searches. Any CCSD(T) value with outer waters is ωB97M-V's, plus what CCSD(T) changes in the reaction without them, in which each proton is for this counted as H₃O⁺ less H₂O. There is none if a species has another form among the waters.", "free_energies": "All methods share the terms for nuclear motion: a rigid rotor with B3LYP-D4's unscaled harmonic vibrations, from differences of its forces, with Grimme's free-rotor entropy for modes under about 100 cm⁻¹. Small imaginary wavenumbers, which waters' nearly free turns often give, count as real. The terms include the spin's multiplicity and the symmetry number, which for a complex and its clusters is that of its donors on the nearest ideal polyhedron, halved if it's chiral and its ligand isn't. A linear complex has the whole molecule's, if that is larger. Other forms, conformers and orbital degeneracy aren't counted. Solutes are at 1 mol/L, and water is the pure liquid.", "energies": "Final energies are single points by PySCF, in the def2-TZVPD basis with density fitting, in SMD's continuum of water at 25 °C, with SMD18's radii for Br and I and at least 2 Å for each metal. Elements past Kr have def2's scalar-relativistic core potentials, and there is no other relativity, no spin–orbit coupling and no counterpoise correction. The second continuum is C-PCM, with 1.2 times the van der Waals radii (1.32 Å for H, and at least 2.4 Å for metals) and no surface tensions. The values in a vacuum are on the same structures. There most ions with two or more negative charges don't bind their last electrons, which only the basis holds in. Open shells are unrestricted. Several fillings of the centre's open shell were tried where its levels lie close.", "water": "With outer waters, a water molecule's chemical potential is the step from (H₂O)₁₂ to (H₂O)₁₃, by the means of about 16 searches of each. Without them, it's that of one molecule in the continuum, at 55.34 mol/L.", "properties": "Charges, spins and Wiberg's bond orders are of ωB97M-V's orbitals in SMD, in intrinsic atomic orbitals that are built on the free atoms' Hartree–Fock orbitals. The frontier levels are that calculation's too, where the lowest empty one is often a diffuse state, and the dipole is about the centre of mass.", "tests": "Of 464 species that were searched again with twice the starts, 13 came out over 14 kJ/mol lower with outer waters, which is 2.5 powers of ten in a constant, and 13 as much higher. The largest fall was 25 kJ/mol. Of 925 searches of outer waters on ions that had several, 1 ended over 25 kJ/mol above their middle one, or the lower of two. Such a stray is left out, but wouldn't be noticed in a complex with a ligand, which nearly always has only one. In 189 reactions with no outer waters, ωB97M-V/def2-QZVPPD was 2.9 kJ/mol from the main method on average (4.2% of their free energies' mean size). In 189 reactions with no outer waters, ωB97M-V by Psi4 was 0.9 kJ/mol from the main method on average (1.3% of their free energies' mean size).", "runs": "The runs below include those on rival forms, whose warnings needn't apply to the forms that are used."}, "results": [{"model": "with 12 outer waters", "equation": "[Cu(H₂O)₆]²⁺ + C₄H₁₃N₃ ⇌ [Cu(C₄H₁₃N₃)(H₂O)₂]²⁺ + 4 H₂O", "known_error": "Against 553 binding constants that were measured, or follow from measured constants, ωB97M-V's values with 12 outer waters were 2.5 powers of ten off on average (50% of their mean size), with a mean error of +1.8. The other methods' average misses were: PBE0-D3(BJ) 3.3, r²SCAN-D4 2.9, CCSD(T) 2.5 (on 131). Between like-charged cases that differ only in the ion or the ligand, the 2741 changes were off by 67% of their measured mean size, and 92% of the 1754 of a power of ten or more had the right sign. Within one oxidation state, the 2708 changes were off by 67% of their measured mean size, and 92% of the 1736 of a power of ten or more had the right sign. The check of ωB97M-V, whose marks were 2 powers of ten, 50% and 85%, was missed. For the 80 with a ligand that we class, like this one, as binding by three or more donors, the mean error was +6.2, with a standard deviation of 4.0. For the 78 with this case's charges, the mean error was +2.4, with a standard deviation of 1.8. For the 59 with this ion, the mean error was +2.8, with a standard deviation of 2.0. For the 3 with this ligand, the mean error was +4.5.", "scatter": "Independent searches of one solute's outer waters scatter by about 6 kJ/mol, which here is a standard deviation of about 1.3 in the value.", "log₁₀ K of binding": {"ωB97M-V": 20.4, "PBE0-D3(BJ)": 24.6, "r²SCAN-D4": 21.7}, "agreement": "The 3 methods agree in sign, and span 4.2, or 21% of ωB97M-V's value. They share the structures and the model of the water, whose errors aren't in that spread."}, {"model": "with no outer waters", "equation": "[Cu(H₂O)₆]²⁺ + C₄H₁₃N₃ ⇌ [Cu(C₄H₁₃N₃)(H₂O)₂]²⁺ + 4 H₂O", "known_error": "Against 553 binding constants that were measured, or follow from measured constants, ωB97M-V's values with no outer waters were 9.3 powers of ten off on average (185% of their mean size), with a mean error of +9.3. The other methods' average misses were: PBE0-D3(BJ) 10.0, r²SCAN-D4 10.1, LC-ωPBE-D3(BJ) 10.4, CCSD(T) 9.1 (on 188). Between like-charged cases that differ only in the ion or the ligand, the 2741 changes were off by 121% of their measured mean size, and 93% of the 1754 of a power of ten or more had the right sign. Within one oxidation state, the 2708 changes were off by 120% of their measured mean size, and 93% of the 1736 of a power of ten or more had the right sign. The check of ωB97M-V, whose marks were 2 powers of ten, 50% and 85%, was missed. For the 80 with a ligand that we class, like this one, as binding by three or more donors, the mean error was +16.8, with a standard deviation of 9.9. For the 78 with this case's charges, the mean error was +4.3, with a standard deviation of 3.5. For the 59 with this ion, the mean error was +9.6, with a standard deviation of 5.4. For the 3 with this ligand, the mean error was +10.7.", "log₁₀ K of binding": {"ωB97M-V": 28.8, "PBE0-D3(BJ)": 31.7, "r²SCAN-D4": 31.1, "LC-ωPBE-D3(BJ)": 35.4}, "agreement": "The 4 methods agree in sign, and span 6.6, or 23% of ωB97M-V's value. They share the structures and the model of the water, whose errors aren't in that spread.", "in_another_continuum": {"ωB97M-V in C-PCM": 31.3}}], "free_energy's_parts_kJ_per_mol": {"ωB97M-V energy in a vacuum": -141.1, "ωB97M-V SMD solvation": 27.7, "B3LYP-D4 nuclear motion, with spin and symmetry": -51.3, "total with no outer waters": -164.7, "ωB97M-V change to the model with outer waters": 48.4, "total with 12 outer waters": -116.3}, "species": [{"species": "[Cu(H₂O)₆]²⁺", "spin": "doublet", "spins_tried": ["doublet"], "ωB97M-V_⟨S²⟩": 0.751, "coordination_number": 6, "shape": "octahedral", "bonds_to_the_centre": [{"donor": "H₂O", "B3LYP-D4_lengths_Å": [2.022, 2.025, 2.027, 2.028, 2.302, 2.309], "ωB97M-V_bond_orders": [0.18, 0.18, 0.18, 0.18, 0.07, 0.07]}], "ωB97M-V_charges_e": {"Cu": 1.49, "H₂O, on average": 0.09}, "ωB97M-V_spin_on_the_centre": 0.81, "most_positive_proton": {"on": "O", "ωB97M-V_charge_e": 0.442, "B3LYP-D4_bond_length_Å": 0.973}, "ωB97M-V_levels_eV": {"highest filled": -11.1, "lowest empty": -1.126}, "ωB97M-V_dipole_D": 3.8, "ωB97M-V_SMD_solvation_energy_kJ_per_mol": -919.8, "B3LYP-D4_zero_point_energy_kJ_per_mol": 385.2, "B3LYP-D4_symmetric_stretch_of_the_bonds_to_the_centre_cm⁻¹": 373, "symmetry_number": 24, "searched": {"relaxations by the learned potential": 264, "constitutions ranked by DFT": 8, "forms that DFT began to relax": 6}, "other_forms": [{"form": "[Cu(H₂O)₅]²⁺", "spin": "doublet", "shape": "square pyramidal", "donors": {"H₂O": 5}, "free_energy_above_it_with_no_outer_waters_kJ_per_mol": {"ωB97M-V": 5.5, "PBE0-D3(BJ)": 2.9, "r²SCAN-D4": 5.8, "LC-ωPBE-D3(BJ)": -0.2}}, {"form": "[Cu(H₂O)₄]²⁺", "spin": "doublet", "shape": "square planar", "donors": {"H₂O": 4}, "free_energy_above_it_with_no_outer_waters_kJ_per_mol": {"ωB97M-V": 33.1, "PBE0-D3(BJ)": 29.0, "r²SCAN-D4": 35.6, "LC-ωPBE-D3(BJ)": 23.6}}], "its_clusters_with_outer_waters": [{"hydrogen_bonds_given_to_the_outer_waters": 12, "hydrogen_bonds_taken_from_them": 5, "ωB97M-V_charge_on_them_e": 0.58, "B3LYP-D4_bonds_to_the_centre_Å": {"H₂O": [2.018, 2.023, 2.03, 2.035, 2.403, 2.435]}, "ωB97M-V_chemical_potential_less_that_with_no_outer_waters_kJ_per_mol": -25.5}, {"hydrogen_bonds_given_to_the_outer_waters": 12, "hydrogen_bonds_taken_from_them": 4, "ωB97M-V_charge_on_them_e": 0.6, "B3LYP-D4_bonds_to_the_centre_Å": {"H₂O": [1.963, 1.994, 2.066, 2.082, 2.33, 2.508]}, "ωB97M-V_chemical_potential_less_that_with_no_outer_waters_kJ_per_mol": -27.8}, {"hydrogen_bonds_given_to_the_outer_waters": 12, "hydrogen_bonds_taken_from_them": 4, "ωB97M-V_charge_on_them_e": 0.62, "B3LYP-D4_bonds_to_the_centre_Å": {"H₂O": [2.004, 2.019, 2.022, 2.033, 2.425, 2.428]}, "ωB97M-V_chemical_potential_less_that_with_no_outer_waters_kJ_per_mol": -25.9}]}, {"species": "C₄H₁₃N₃", "spin": "singlet", "most_positive_proton": {"on": "N", "ωB97M-V_charge_e": 0.298, "B3LYP-D4_bond_length_Å": 1.021}, "ωB97M-V_most_negative_donor's_charge_e": -0.73, "ωB97M-V_levels_eV": {"highest filled": -8.738, "lowest empty": 1.395}, "ωB97M-V_dipole_D": 3.0, "ωB97M-V_SMD_solvation_energy_kJ_per_mol": -45.1, "B3LYP-D4_zero_point_energy_kJ_per_mol": 483.0, "symmetry_number": 1, "searched": {"relaxations by the learned potential": 176, "constitutions ranked by DFT": 1, "forms that DFT began to relax": 5}, "its_clusters_with_outer_waters": [{"hydrogen_bonds_given_to_the_outer_waters": 1, "hydrogen_bonds_taken_from_them": 3, "ωB97M-V_charge_on_them_e": -0.32, "ωB97M-V_chemical_potential_less_that_with_no_outer_waters_kJ_per_mol": 2.6}, {"hydrogen_bonds_given_to_the_outer_waters": 0, "hydrogen_bonds_taken_from_them": 3, "ωB97M-V_charge_on_them_e": -0.36, "ωB97M-V_chemical_potential_less_that_with_no_outer_waters_kJ_per_mol": -0.1}, {"hydrogen_bonds_given_to_the_outer_waters": 1, "hydrogen_bonds_taken_from_them": 3, "ωB97M-V_charge_on_them_e": -0.36, "ωB97M-V_chemical_potential_less_that_with_no_outer_waters_kJ_per_mol": -2.3}]}, {"species": "[Cu(C₄H₁₃N₃)(H₂O)₂]²⁺", "spin": "doublet", "spins_tried": ["doublet"], "ωB97M-V_⟨S²⟩": 0.753, "coordination_number": 5, "shape": "square pyramidal", "opposite_each_other": ["H₂O and amine N (like atom 2) of C₄H₁₃N₃", "amine N (like atom 1) of C₄H₁₃N₃ and amine N (like atom 1) of C₄H₁₃N₃"], "bonds_to_the_centre": [{"donor": "amine N (like atom 1) of C₄H₁₃N₃", "B3LYP-D4_lengths_Å": [2.032, 2.033], "ωB97M-V_bond_orders": [0.24, 0.24]}, {"donor": "amine N (like atom 2) of C₄H₁₃N₃", "B3LYP-D4_lengths_Å": [2.038], "ωB97M-V_bond_orders": [0.27]}, {"donor": "H₂O", "B3LYP-D4_lengths_Å": [2.067, 2.293], "ωB97M-V_bond_orders": [0.15, 0.07]}], "ωB97M-V_charges_e": {"Cu": 1.32, "C₄H₁₃N₃": 0.54, "H₂O, on average": 0.07}, "ωB97M-V_spin_on_the_centre": 0.67, "most_positive_proton": {"on": "O", "ωB97M-V_charge_e": 0.438, "B3LYP-D4_bond_length_Å": 0.972}, "ωB97M-V_levels_eV": {"highest filled": -9.667, "lowest empty": -0.484}, "ωB97M-V_dipole_D": 5.54, "ωB97M-V_SMD_solvation_energy_kJ_per_mol": -814.0, "B3LYP-D4_zero_point_energy_kJ_per_mol": 629.5, "symmetry_number": 1, "searched": {"relaxations by the learned potential": 220, "constitutions ranked by DFT": 32, "forms that DFT began to relax": 9}, "other_forms": [{"form": "[Cu(C₄H₁₃N₃)(H₂O)₃]²⁺", "spin": "doublet", "shape": "octahedral", "donors": {"amine N (like atom 1) of C₄H₁₃N₃": 2, "amine N (like atom 2) of C₄H₁₃N₃": 1, "H₂O": 3}, "free_energy_above_it_with_no_outer_waters_kJ_per_mol": {"ωB97M-V": 4.7, "PBE0-D3(BJ)": 7.2, "r²SCAN-D4": 5.8, "LC-ωPBE-D3(BJ)": 9.1}}, {"form": "[Cu(C₄H₁₃N₃)(H₂O)]²⁺", "spin": "doublet", "shape": "square planar", "donors": {"amine N (like atom 1) of C₄H₁₃N₃": 2, "amine N (like atom 2) of C₄H₁₃N₃": 1, "H₂O": 1}, "free_energy_above_it_with_no_outer_waters_kJ_per_mol": {"ωB97M-V": 10.5, "PBE0-D3(BJ)": 7.9, "r²SCAN-D4": 11.0, "LC-ωPBE-D3(BJ)": 6.8}}], "B3LYP-D4_harmonic_wavenumbers_cm⁻¹": "51i 59 62 87 97 109 134 160 209 228 237 262 278 317 323 361 381 406 440 450 457 516 525 622 638 645 848 888 909 926 957 994 1024 1042 1044 1069 1086 1121 1123 1143 1246 1269 1304 1305 1322 1347 1377 1404 1418 1452 1455 1458 1467 1476 1576 1577 1577 1605 3055 3057 3069 3070 3114 3114 3130 3130 3464 3471 3472 3543 3544 3742 3761 3814 3837", "B3LYP-D4_atoms_Å": "Cu 0.000 0.000 0.000; N -1.860 0.698 0.424; C -1.846 2.178 0.308; C -0.506 2.689 0.815; N 0.550 1.960 0.088; C 1.924 2.015 0.622; C 2.723 0.913 -0.058; N 1.995 -0.370 0.110; H -2.084 0.417 1.384; H -2.587 0.291 -0.170; H -2.677 2.633 0.867; H -1.968 2.432 -0.755; H -0.416 3.778 0.670; H -0.390 2.473 1.888; H 0.557 2.266 -0.891; H 2.384 3.002 0.450; H 1.873 1.842 1.707; H 2.800 1.116 -1.137; H 3.742 0.855 0.353; H 2.316 -1.063 -0.571; H 2.184 -0.768 1.035; O -0.222 -0.118 -2.279; O -0.518 -1.970 0.350; H 0.083 -2.624 -0.044; H -1.117 -0.364 -2.561; H 0.354 -0.787 -2.682; H -1.405 -2.220 0.040", "its_clusters_with_outer_waters": [{"hydrogen_bonds_given_to_the_outer_waters": 7, "hydrogen_bonds_taken_from_them": 2, "ωB97M-V_charge_on_them_e": 0.31, "B3LYP-D4_bonds_to_the_centre_Å": {"amine N (like atom 1) of C₄H₁₃N₃": [2.034, 2.036], "amine N (like atom 2) of C₄H₁₃N₃": [2.041], "H₂O": [2.038, 2.294]}, "ωB97M-V_chemical_potential_less_that_with_no_outer_waters_kJ_per_mol": -14.1}], "the_first_cluster's_B3LYP-D4_atoms_Å": "Cu 0.000 0.000 0.000; N -1.514 0.963 0.962; C -1.237 2.417 0.944; C 0.265 2.627 1.090; N 0.926 1.818 0.052; C 2.374 1.579 0.178; C 2.733 0.444 -0.772; N 1.845 -0.706 -0.487; H -1.539 0.616 1.931; H -2.428 0.756 0.555; H -1.784 2.943 1.742; H -1.578 2.819 -0.022; H 0.525 3.694 0.999; H 0.607 2.273 2.074; H 0.732 2.227 -0.874; H 2.955 2.487 -0.053; H 2.587 1.290 1.219; H 2.564 0.759 -1.812; H 3.794 0.170 -0.668; H 1.826 -1.361 -1.270; H 2.195 -1.227 0.326; O -0.853 0.128 -2.125; O -0.759 -1.844 0.422; H -0.429 -2.583 -0.155; H -1.842 0.095 -2.053; H -0.613 -0.697 -2.607; H -1.763 -1.850 0.390; O -4.153 -3.885 -1.117; H -3.771 -3.513 -1.948; H -3.663 -4.705 -0.955; O 0.131 2.587 -2.776; H -0.229 1.672 -2.673; H 0.854 2.502 -3.414; O -0.406 -2.327 -3.276; H -0.061 -2.912 -2.556; H 0.139 -2.503 -4.058; O -3.549 -0.191 -1.908; H -3.551 -0.963 -2.516; H -3.580 -0.610 -1.018; O -3.380 -1.730 0.383; H -3.706 -1.630 1.312; H -3.741 -2.567 0.006; O 2.705 -2.260 1.967; H 3.394 -2.254 2.647; H 1.842 -2.275 2.449; O 2.736 -4.100 -0.065; H 3.440 -3.826 -0.673; H 2.786 -3.465 0.692; O 0.278 -3.792 -1.103; H 1.204 -3.933 -0.759; H -0.159 -4.656 -1.060; O -3.147 -2.576 -3.335; H -3.468 -2.826 -4.215; H -2.161 -2.544 -3.405; O 0.137 -2.237 2.951; H -0.136 -3.102 3.295; H -0.236 -2.186 2.032; O -1.587 -0.238 3.729; H -1.432 0.107 4.621; H -0.918 -0.952 3.593; O -4.009 -1.325 3.004; H -3.180 -0.898 3.335; H -4.709 -0.672 3.152"}], "run_times": ["a search by a learned potential (OrbMol-v2, with a cheap continuum), with single points by B3LYP-D4 in C-PCM water in PySCF, 3 runs (3 to 20 atoms): 18 to 197 s each on 8 vCPUs (AMD EPYC).", "relaxation of the likeliest forms by B3LYP-D4 in C-PCM water, in PySCF, 2 runs (19 to 20 atoms): 270 to 597 s each on 8 vCPUs (AMD EPYC).", "a search by a learned potential (OrbMol-v2, with a cheap continuum), with single points and forces by B3LYP-D4 in C-PCM water in PySCF (19 atoms): 230 s on 8 vCPUs (AMD EPYC).", "relaxation of the likeliest forms by B3LYP-D4 in C-PCM water, in PySCF (3 atoms): 17 s on 4 vCPUs (AMD EPYC).", "vibrations by B3LYP-D4 in C-PCM water, in PySCF (3 atoms): 5 s on 4 vCPUs (AMD EPYC).", "def2-TZVPD single points in PySCF, in four functionals in SMD water, and in ωB97M-V also in C-PCM and a vacuum, 13 runs (3 to 30 atoms): 11 to 1,990 s each on 4 vCPUs (AMD EPYC, Intel Xeon).", "vibrations by B3LYP-D4 in C-PCM water, in PySCF, 7 runs (13 to 30 atoms): 98 to 1,643 s each on 16 vCPUs (AMD EPYC, Intel Xeon).", "a search of outer waters by a learned potential (OrbMol-v2, with a cheap continuum), 8 runs (55 to 66 atoms): 591 to 1,990 s each on 32 vCPUs (AMD EPYC, Intel Xeon).", "relaxation with outer waters by B3LYP-D4 in C-PCM water, in PySCF, 6 runs (55 to 56 atoms): 535 to 1,263 s each on 16 vCPUs (AMD EPYC).", "vibrations with outer waters by B3LYP-D4 in C-PCM water, in PySCF, 20 runs (55 to 63 atoms): 1,530 to 2,171 s each on 32 vCPUs (AMD EPYC, Intel Xeon).", "def2-TZVPD single points in PySCF, in three functionals in SMD water, 6 runs (55 to 56 atoms): 849 to 1,498 s each on 16 vCPUs (AMD EPYC, Intel Xeon).", "a search by a learned potential (OrbMol-v2, with a cheap continuum), with single points and forces by B3LYP-D4 in C-PCM water in PySCF (36 atoms): 1,299 s on 16 vCPUs (AMD EPYC).", "relaxation of the likeliest forms by B3LYP-D4 in C-PCM water, in PySCF (30 atoms): 1,054 s on 16 vCPUs (AMD EPYC).", "relaxation with outer waters by B3LYP-D4 in C-PCM water, in PySCF, 2 runs (63 to 66 atoms): 1,553 to 1,756 s each on 32 vCPUs (AMD EPYC).", "def2-TZVPD single points in PySCF, in three functionals in SMD water, 2 runs (63 to 66 atoms): 1,243 to 1,511 s each on 32 vCPUs (AMD EPYC)."]}